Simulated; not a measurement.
{"formula": "K3Ho(PO4)2", "space_group": "P2_1/m", "property": "lattice thermal conductivity", "of": {"temperature_K": 600}, "method": {"name": "the phonons' Boltzmann equation with three-phonon, four-phonon and isotope scattering, and wave-like tunnelling between branches, on forces from r²SCAN", "program": "Our DFT code, and phono3py 4.13, with our own scripts for the force constants, the four-phonon rates and the isotopes' scattering", "known_error": "In our test of r²SCAN near 300 K on 7 crystals with such strongly damped phonons, it was typically a factor of 1.4 from the measured value, and mostly too low. Our first tests had four-phonon rates from the quartic constants alone. With this record's method, on r²SCAN's or r²SCAN+rVV10's forces from our DFT code, 68 crystals' conductivities near 300 K lay a median of 12% above their measured values, and missed them by a factor of 1.3 on average. Most of those have no molecular ion."}, "notes": ["The crystal is taken as perfectly ordered, and any mixing of its elements on one kind of site, as in a solid solution, would usually lower the conductivity, and greatly if their masses differ widely.", "The conductivity is a mean over directions, for the perfect lattice as it is at 0 K, whether or not that survives to this temperature.", "The force constants were fitted to the forces in 70 randomly displaced supercells, with Born charges found by perturbation theory in our DFT code with r²SCAN.", "The strongest bonds set the cubic forces' share, which says little of a loosely held atom.", "The carriers' medians are weighted by the heat that each mode carries, and that of the free path needn't be the product of the other two. These medians follow whichever modes still carry the heat, so more scattering can raise them.", "Branches are counted from the lowest at each wavevector.", "The phonons' mesh has 175 wavevectors, and a listed mode's share of the heat is that of all its equivalent wavevectors together. The modes nearest Γ also stand for the longer waves that the mesh misses, so their shares, and those of the lowest frequencies, depend on the mesh. The four-phonon rates are sampled at random, so the lifetime and share of a mode that is scattered mostly that way can be far off.", "Tunnelling between branches is in the conductivity, and is left out of the shares of the heat and of the medians.", "The 4f levels of Ho, which scatter phonons and hold heat in a real crystal, are left out.", "An element's sites are numbered in the order in which the structure lists them.", "Wavevectors q are in the reciprocal axes of the conventional cell.", "Our tests of these vibrations against measurement had no crystal with a partly filled 4f shell in the core.", "The remaining notes are on the crystal's structure and ground state.", "Ho is calculated as trivalent, with its 4f electrons held in the core, so their moment and levels are left out. Its PAW file is pslibrary's, regenerated with an added f projector that was set by agreement with VASP.", "The gap in r²SCAN is usually too narrow, but the 4f levels that are left out, above all Pr's and Tb's, can really lie inside a wide gap, and make the real one narrower still."], "caution": "Some of these results are doubtful; see the notes after them.", "values": {"conductivity_W_per_m_K": 0.96, "conductivity_by_axis_W_per_m_K": {"a": 0.74, "b": 1.1, "c": 1.0}, "isotopically_pure_conductivity_W_per_m_K": 0.96, "conductivity_in_100_nm_grains_W_per_m_K": 0.92, "conductivity_by_axis_within_one_100_nm_grain_W_per_m_K": {"a": 0.71, "b": 1.1, "c": 0.96}, "frequency_below_which_heat_is_carried_in_100_nm_grains_cm-1": {"50%": 56, "90%": 457}, "percent_of_heat_by_the_lowest_three_branches_in_100_nm_grains": 64, "lattice_thermal_diffusivity_mm2_per_s": 0.36, "isochoric_heat_capacity_MJ_per_m3_K": 2.69, "heat_carriers": {"median_free_path_nm": 4.8, "median_speed_km_per_s": 2.6, "median_lifetime_ps": 1.7, "percent_of_heat_capacity_that_carries_half_the_heat": 0.76}, "frequency_below_which_heat_is_carried_cm-1": {"50%": 55, "90%": 295}, "percent_of_heat_by_frequency_cm-1": {"0 to 200": 86, "200 to 400": 4, "400 to 600": 3, "600 to 800": 0, "800 to 1000": 0, "1000 to 1200": 6}, "percent_of_heat_by_branch": {"1": 22, "2": 25, "3": 20, "4": 3, "5": 2, "6": 2, "7 to 84": 27}, "modes_that_carry_the_most_heat": [{"branch": 3, "at": "q = (0, 0, 1/5)", "equivalent_wavevectors": 2, "frequency_cm-1": 43, "speed_km_per_s": 5.8, "lifetime_ps": 4.2, "percent_of_heat": 4.7}, {"branch": 2, "at": "q = (0, 1/7, 0)", "equivalent_wavevectors": 2, "frequency_cm-1": 25, "speed_km_per_s": 3.0, "lifetime_ps": 6.9, "percent_of_heat": 2.6}, {"branch": 2, "at": "q = (0, 1/7, 1/5)", "equivalent_wavevectors": 4, "frequency_cm-1": 37, "speed_km_per_s": 3.2, "lifetime_ps": 3.4, "percent_of_heat": 2.4}, {"branch": 1, "at": "q = (0, 1/7, 1/5)", "equivalent_wavevectors": 4, "frequency_cm-1": 30, "speed_km_per_s": 2.8, "lifetime_ps": 4.3, "percent_of_heat": 2.4}, {"branch": 3, "at": "q = (0, 1/7, 0)", "equivalent_wavevectors": 2, "frequency_cm-1": 45, "speed_km_per_s": 4.8, "lifetime_ps": 2.3, "percent_of_heat": 2.2}, {"branch": 1, "at": "q = (0, 0, 1/5)", "equivalent_wavevectors": 2, "frequency_cm-1": 20, "speed_km_per_s": 2.8, "lifetime_ps": 8.3, "percent_of_heat": 2.1}, {"branch": 2, "at": "q = (1/5, 0, 0)", "equivalent_wavevectors": 2, "frequency_cm-1": 25, "speed_km_per_s": 2.6, "lifetime_ps": 6.4, "percent_of_heat": 2.0}, {"branch": 3, "at": "q = (1/5, 0, 0)", "equivalent_wavevectors": 2, "frequency_cm-1": 42, "speed_km_per_s": 4.2, "lifetime_ps": 2.4, "percent_of_heat": 2.0}], "heat_capacity_weighted_anharmonic_linewidth_percent_of_frequency": 5.4, "cubic_forces_at_classical_thermal_displacements_percent_of_harmonic": 20, "four_phonon_percent_of_heat_carrying_phonons_scattering": 17, "tunnelling_percent_of_conductivity": 42}, "structure": {"cell": {"a": 7.363, "b": 5.608, "c": 9.327, "beta": 90.79}, "sites": [["K", "2e", 0.0041, 0.25, 0.1909], ["K", "2e", 0.2975, 0.25, 0.9192], ["K", "2e", 0.8652, 0.25, 0.5884], ["Ho", "2e", 0.5066, 0.25, 0.2888], ["P", "2e", 0.316, 0.25, 0.5729], ["P", "2e", 0.728, 0.25, 0.9096], ["O", "2e", 0.2171, 0.25, 0.4253], ["O", "2e", 0.5193, 0.25, 0.5391], ["O", "2e", 0.6697, 0.25, 0.0682], ["O", "2e", 0.9344, 0.25, 0.8971], ["O", "4f", 0.2646, 0.0257, 0.66], ["O", "4f", 0.3505, 0.5256, 0.166]], "relaxed_in": "r²SCAN", "starting_structure": "a calculated one from the Materials Project"}, "ground_state": {"method": "r²SCAN", "program": "our DFT code", "energy_above_hull_meV_per_atom": 0, "magnetic_order_without_4f_moments": "none"}, "notes_on_the_results": {"notes": ["The isotopes' scattering is by Tamura's formula, with each atom's density of modes from our own sum over 11,904 wavevectors, in place of phono3py's widths.", "The four-phonon rates are our own sum of the golden rule. Beside the quartic constants, their amplitude has the cubic ones in second order, which cancel much of the quartic term where stiff bonds swing.", "Resonances, which the three-phonon rates already count, are subtracted from the four-phonon ones, and a rate that then falls below zero is set to zero.", "The conductivity would be 15% higher without four-phonon scattering, and unchanged in the relaxation-time approximation.", "Our own correction for the longest sound waves, which phono3py's mesh samples poorly, gives 9% of the conductivity.", "The grains' walls are taken to scatter every phonon. The conductivity in grains includes 0.40 W/(m K) of tunnelling, which was calculated again with the walls' scattering added to the modes' widths. The values by axis within one grain include tunnelling.", "Tunnelling isn't calculated again for the mean values without four-phonon scattering and with one isotope of each element, but is held at 0.40 W/(m K).", "By the fitted force constants, the lowest optical mode at Γ is 63 cm⁻¹, moving the atoms mostly along b, with 68% of its kinetic energy on O (44% on O2 and 20% on O5) and 13% on Ho; and the lowest mode of the waves that double the cell, at q = (1/2, 0, 0), is 38 cm⁻¹, moving the atoms mostly along b, with 49% of its kinetic energy on Ho, 26% on O (10% on O6), 13% on K and 12% on P. Under 40 cm⁻¹ the fit can be off by tens of cm⁻¹, and can hide a weak instability. A mode can be low because its atoms are heavy, so these shares needn't show which atom is held most loosely.", "At 600 K its phonons are strongly damped. Heat then also shifts their frequencies, which is left out, and can change the value by a third or more.", "A separate calculation of its harmonic spectrum, by frozen waves, found no imaginary mode at its own wavevectors."]}, "run_times": {"this_property": ["Drawing of randomly displaced supercells: 3 s on 4 vCPUs (AMD EPYC).", "Our DFT code, r²SCAN single point, 74 runs: from 10 s (84 atoms, 3 k-points) to 36 s (140 atoms, 6 k-points) on 16 vCPUs (AMD EPYC), summing to 22 min.", "Our DFT code, r²SCAN DFPT permittivity and Born charges with their ground state (28 atoms, 24 k-points): 2.6 min on 16 vCPUs (AMD EPYC).", "phono3py and our own script, phonon Boltzmann transport with three-phonon scattering and randomly sampled four-phonon processes, after a fit of force constants to given forces (28 atoms, 175 three-phonon q-points): 13 min on 16 vCPUs (AMD EPYC).", "Together these used 10 vCPU-hours."]}}